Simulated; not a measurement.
{"formula": "LaBi2RuO8", "space_group": "Cmmm", "property": "orbital make-up of the electronic states", "method": {"name": "r²SCAN, with Löwdin's projections of the states", "program": "our DFT code", "known_error": "In our tests on 61 crystals, our DFT code and VASP agreed within 0.05 eV on a centre and 1 point on a share nine times in ten, but another choice of orbitals often changes a share by 10 to 60% of itself, and typically moves a centre by 0.1 eV, or by 0.3 for an early metal's d and 0.7 for a metal's p."}, "notes": ["Our DFT code projects the states on free atoms' orbitals, made orthogonal by Löwdin's method, and our own script averages over energy, so counts and shares are approximate.", "A shell's centre is the mean energy of the middle 80% of its filled states, over all its element's atoms, and its marks are the means around their 10% and 90% points. Its count includes its share of the bonds, so a formally empty shell has one too.", "What a shell has below the lowest energy that is counted, as in the 2s bands of N, O and F, is left out, so its count can be short.", "Energies are from the Fermi level, and states are counted down to −12 eV, or −17 for Bi 6s. A shell may have gaps between its marks, so its centre is a mean and needn't be a level. Weight in a distant band can pull a mark far out, and the centre too.", "Densities of states are of both spins, and are converged to about 5%, except beside narrow peaks and in dips. Those at the Fermi level are averaged over about 0.1 eV, so beside a steep edge they take in its tail.", "The rest of the states lies in shells that aren't named, such as most elements' outer s, or in no orbital, as between the atoms. Most metals' empty p shells aren't projected on, so their neighbours' counts and shares take in part of that weight.", "The d shell of La is wide enough to take in part of the neighbours' states, so its weight in the filled states and at the Fermi level can be too high.", "The f shell of La is empty in the free atom, so its count is mixed in from other states, and its weight in the filled states and at the Fermi level depends much on the projection.", "These states are calculated without spin–orbit coupling, which would split Bi 6p."], "structure": {"cell": {"a": 7.176, "b": 7.493, "c": 6.843}, "sites": [["La", "2a", 0, 0, 0], ["Bi", "4l", 0, 0.5, 0.2529], ["Ru", "2d", 0, 0, 0.5], ["O", "4i", 0, 0.3238, 0], ["O", "4j", 0, 0.2388, 0.5], ["O", "8o", 0.1857, 0, 0.2883]], "relaxed_in": "r²SCAN", "starting_structure": "a calculated one from the Alexandria database"}, "values": {"filled_shells": {"La 5d": {"electrons_per_atom": 1.1, "centre_eV": -3.48, "lower_mark_eV": -6.0, "upper_mark_eV": -1.7}, "La 4f": {"electrons_per_atom": 0.2, "centre_eV": -2.35, "lower_mark_eV": -4.7, "upper_mark_eV": -1.0}, "Bi 6s": {"electrons_per_atom": 1.7, "centre_eV": -8.72, "lower_mark_eV": -10.6, "upper_mark_eV": -1.2}, "Bi 6p": {"electrons_per_atom": 1.3, "centre_eV": -4.33, "lower_mark_eV": -6.5, "upper_mark_eV": -1.9}, "Ru 4d": {"electrons_per_atom": 5.4, "centre_eV": -5.17, "lower_mark_eV": -6.7, "upper_mark_eV": -1.0}, "O 2p": {"electrons_per_atom": 4.8, "centre_eV": -3.15, "lower_mark_eV": -6.1, "upper_mark_eV": -1.4}}, "states_at_the_fermi_level_per_eV_per_atom": 0.27, "mean_states_per_eV_per_atom_in_ranges_from_the_fermi_level": {"−1.5 to 0 eV": 0.29, "−0.3 to 0 eV": 0.22, "0 to 0.3 eV": 0.46, "0 to 1.5 eV": 0.28}, "shares_at_the_fermi_level_percent": {"O 2p": 50, "Ru 4d": 36, "Bi 6s": 5, "Bi 6p": 4, "La 5d": 1, "La 4f": 1, "the rest": 4}, "states_at_the_fermi_level_per_eV_per_atom_of_its_element": {"La 5d": 0.04, "La 4f": 0.016, "Bi 6s": 0.075, "Bi 6p": 0.062, "Ru 4d": 1.13, "O 2p": 0.2}}, "ground_state": {"method": "r²SCAN", "program": "our DFT code", "energy_above_hull_meV_per_atom": 142, "magnetic_order": "none"}, "notes_on_the_results": {"notes": ["Within 1.5 eV of the Fermi level the density of states, per eV and atom and averaged over about 0.1 eV, is highest (0.84) at the lower end of that range. Within 1.5 eV of the Fermi level it is lowest (0.000) at the upper end of that range."]}, "run_times": {"this_property": ["Our DFT code, r²SCAN single point with density of states (12 atoms, 245 k-points, 1,690-point k-mesh for the density of states): 26 s on 16 vCPUs (AMD EPYC)."]}}